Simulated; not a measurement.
{"formula": "NH6AsO4", "space_group": "I-42d", "property": "the electronic and static permittivities, Born charges and optical vibrations at Γ", "method": {"name": "the dielectric response, starting from the crystal as relaxed in BLYP", "program": "our DFT code", "run_in": "BLYP", "as_run": ["Our DFT code calculated the response to a field and the vibrations at Γ by perturbation theory in BLYP, for the relaxed crystal."], "by_quantity": ["birefringence: BLYP, of the electrons alone, at long wavelengths; in size", "refractive index: BLYP, of the electrons alone, at long wavelengths"], "in_general": "Perturbation theory gives the electronic permittivity and, except in most magnets, the Born charges. Where it can't take the ground state's functional, another stands in. Harmonic vibrations give the ions' part. Against measurements, r²SCAN's electronic permittivity was typically 5% off (HSE06's 2%), at worst 31% high or 66% low, and the top frequency 3%. Across 120 crystals, r²SCAN's static permittivity was typically 4% off below 20, and 21% above. Our DFT code gives the electrons' response and force constants. A repeat uses VASP. Our own scripts take slopes where runs give only forces or Berry phases, impose symmetry and sum rules, find the modes, and apply Gonze and Lee's formulas.", "caveats": ["In the real crystal, the H of each of the shortest hydrogen bonds lies in one of two places at random. Here it lies midway between them."]}, "notes": ["Our DFT code calculated the response to a field and the vibrations at Γ by perturbation theory in BLYP, for the relaxed crystal."], "caution": "Some of these results are doubtful; see the notes after them.", "values": {"electronic_permittivity": 2.47, "static_permittivity": null, "refractive_index": 1.572, "birefringence": 0.087, "lowest_optical_vibration_at_Γ_in_cm⁻¹": -819, "highest_vibration_at_Γ_without_the_longitudinal_shift_in_cm⁻¹": 3125, "highest_vibration_at_Γ_with_the_longitudinal_shift_in_cm⁻¹": 3176}, "structure": {"cell": {"a": 7.577, "c": 8.739}, "sites": [["N", "4a", 0, 0, 0], ["H", "8d", 0.3434, 0.25, 0.125], ["H", "16e", 0.0197, 0.6114, 0.3174], ["As", "4b", 0, 0, 0.5], ["O", "16e", 0.0906, 0.6657, 0.8602]], "relaxed_in": "BLYP", "starting_structure": "a calculated one from the Materials Project"}, "notes_on_the_results": {"notes": ["Electronic permittivity ε∞, with the ions held: 2.56 in the plane of a and b and 2.29 along c, with a mean of 2.47. Well below the gap and above the vibrations, the mean gives a refractive index of 1.572, and the birefringence is 0.087, with the lower index for a field along c.", "Born charges in e, as means over directions: N −0.73, H1 +1.09 (principal values +0.15, +0.16 and +2.96), H2 +0.53 (principal values +0.20, +0.24 and +1.14), As +3.04, O −1.65 (principal values −2.64, −1.49 and −0.81).", "The static permittivity is too unsure to count as a result. A vibration at Γ is imaginary, at 819i cm⁻¹, so in BLYP the crystal would distort, unless zero-point motion or heat holds it. The ions' response holds only at a minimum. Moving the atoms along the vibration at 819i cm⁻¹ would lower the space group to Fdd2. From the electrons and the real vibrations alone, the static permittivity would be 7.03 in the plane of a and b and 5.48 along c, with a mean of 6.51.", "Optical vibrations at Γ, without the longitudinal shift, run from 819i to 3125 cm⁻¹, and number 69. Other imaginary ones lie at 810i cm⁻¹. The lowest one's kinetic energy is 79% H and 13% O, and the highest one's 91% H. With the field that a long polar wave brings, the highest frequency in any direction is 3176 cm⁻¹.", "By site, the lowest vibration's kinetic energy is 79% H1 and 13% O."], "on_the_method": {"caveats": ["The static permittivity is too unsure to count as a result. A vibration at Γ is imaginary, at 819i cm⁻¹, so in BLYP the crystal would distort, unless zero-point motion or heat holds it.", "Other imaginary ones lie at 810i cm⁻¹."]}}, "run_times": {"this_calculation": ["Our DFT code, BLYP DFPT Γ-point phonons, permittivity and Born charges with their ground state (24 atoms, 45 k-points, 96-point k-mesh for the field's response in a reduced basis): 2.0 min on 16 vCPUs (Intel Xeon)."]}}